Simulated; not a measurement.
{"formula": "ZnSbN", "space_group": "Cm", "property": "plasma frequency and Fermi velocity", "method": {"name": "r²SCAN+rVV10", "program": "The DFT code and BoltzTraP2 26.3.1", "known_error": "In our tests on 28 metals, its plasma frequencies missed the measured ones by 13% in the median and were mostly too high, most of all in the magnets Fe and FeSn, at 1.7 and 2.6 times the measured."}, "notes": ["BoltzTraP2 interpolated the bands from 1093 irreducible k-points. The sums over the Fermi surface are at 300 K, without spin–orbit coupling. The plasma frequency is Drude's, unscreened. All electrons are taken to have one mean free path λ, which isn't calculated. Correlations that make electrons heavier are left out."], "caution": "Some of these results are doubtful; see the notes after them.", "values": {"plasma_frequency_eV": 4.66, "rms_fermi_velocity_1e5_m_per_s": 11.0, "resistivity_times_mean_free_path_1e-16_ohm_m2": 27.7, "lowest_plasma_frequency_eV": 0.06, "highest_plasma_frequency_eV": 7.14, "resistivity_times_mean_free_path_along_best_axis_1e-16_ohm_m2": 13.3, "resistivity_times_mean_free_path_along_worst_axis_1e-16_ohm_m2": null}, "structure": {"cell": {"a": 7.867, "b": 3.276, "c": 11.112, "beta": 102.21}, "sites": [["Zn", "2a", 0, 0, 0], ["Zn", "2a", 0.3201, 0, 0.1228], ["Sb", "2a", 0.0753, 0, 0.2567], ["Sb", "2a", 0.2448, 0, 0.866], ["N", "2a", 0.3814, 0, 0.5637], ["N", "2a", 0.5163, 0, 0.5523]], "relaxed_in": "r²SCAN+rVV10", "starting_structure": "a calculated one from the Alexandria database"}, "ground_state": {"method": "r²SCAN+rVV10", "program": "dft", "energy_above_hull_meV_per_atom": 110, "magnetic_order": "none"}, "notes_on_the_results": {"notes": ["The plasma frequency is 7.14 eV along b, 3.75 along a and 0.06 normal to the ab plane, with a root mean square of 4.66.", "The resistivity times λ is 13.3 × 10⁻¹⁶ Ω m² along b, 30.2 along a and 92000 normal to the ab plane, with a harmonic mean of 27.7. A product of over 999 isn't given as a value, since it is only rough, and the k-mesh's noise can make it far too low.", "A plasma frequency under 0.2 eV may be mostly the k-mesh's noise.", "The remaining notes are on the crystal's structure and ground state.", "The crystal's relaxation moved far from the starting structure."]}, "run_times": {"this_property": ["r²SCAN+rVV10 single point with band energies, 5 runs (6 atoms, 400 k-points): from 10 s (bands at 148 k-points) to 26 s (bands at 1,093 k-points) on 16 vCPUs (AMD EPYC), summing to 82 s.", "BoltzTraP2, band interpolation and Boltzmann transport, 3 runs (6 atoms, 3 bands): from 7 s (148 irreducible k-points) to 9 s (1,093 irreducible k-points) on 4 vCPUs (Intel Xeon), summing to 23 s.", "Together these used 23 vCPU-minutes."]}}